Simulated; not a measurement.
{"formula": "Cs3RbCu2As2", "space_group": "Pm", "property": "spin–orbit splittings at the band edges", "method": {"name": "r²SCAN with spin–orbit coupling", "program": "dft", "known_error": "In our tests on 11 semiconductors with no atom heavier than tellurium, r²SCAN's split-off energies were typically 5% under the measured ones (in Carrier and Wei, arXiv:cond-mat/0403409), while its gaps are usually too narrow, and its spin splittings have had only one test against measurement (Sakano et al., arXiv:1205.3005)."}, "notes": ["The bands, and so the gap, were made self-consistent with spin–orbit coupling, with no atom moved.", "Coordinates of k are in the reciprocal axes of the conventional cell."], "caution": "The crystal's structure or ground state is in some doubt; see the notes after the results.", "structure": {"cell": {"a": 6.354, "b": 6.27, "c": 7.056, "beta": 110.68}, "sites": [["Cs", "1a", 0, 0, 0], ["Cs", "1a", 0.351, 0, 0.6766], ["Cs", "1b", 0.08, 0.5, 0.3386], ["Rb", "1b", 0.7374, 0.5, 0.659], ["Cu", "2c", 0.5397, 0.2472, 0.1738], ["As", "1a", 0.7485, 0, 0.4082], ["As", "1b", 0.3472, 0.5, 0.9364]], "relaxed_in": "r²SCAN+rVV10", "starting_structure": "a calculated one from the Open Quantum Materials Database"}, "values": {"r²SCAN_gap_without_the_coupling_eV": 1.02, "r²SCAN_gap_with_the_coupling_eV": 1.02, "valence_top_at": "Γ", "conduction_bottom_at": "zone-boundary point k = (0, 0, 0.5)", "valence_spin_splitting_meV": 0, "valence_spin_splitting_coefficient_α_eV_Å": 0.05, "conduction_spin_splitting_meV": 0, "conduction_spin_splitting_coefficient_α_eV_Å": "under 0.05"}, "ground_state": {"method": "r²SCAN+rVV10", "program": "dft", "energy_above_hull_meV_per_atom": 4, "magnetic_order": "none"}, "notes_on_the_results": {"notes": ["Without the coupling, neither edge is a threefold level that lies clear of the other bands, so no split-off energy is given.", "Spins at the valence edge: the band's two branches lie within 1 meV of each other. Near Γ they part by 2αk, with a linear coefficient α of 0.05 eV Å roughly along [3 0 2], under 0.05 along [0 1 0], and next to nothing at right angles to both. The spins mix Rashba's pattern with Dresselhaus's. Their component along any one axis makes up at most 69% of their squared length, with each direction of k weighted by its splitting squared. Rashba's pattern makes up 15% of the spins' squared length, with the same weights.", "Spins at the conduction edge: the band's two branches lie within 1 meV of each other. Near the zone-boundary point k = (0, 0, 0.5) they have no splitting that is linear in k, or one with a coefficient under 0.05 eV Å. The fit gives about 0.012, which is too small to be resolved here.", "The remaining notes are on the crystal's structure and ground state.", "The crystal's relaxation moved far from the starting structure.", "At its size, the gap in r²SCAN+rVV10 is typically 20 to 40% too narrow, by our tests, and can be under half the real one."]}, "run_times": {"this_property": ["r²SCAN single point, 2 runs (8 atoms): 7 s (36 k-points) and 24 s (150 k-points) on 4 vCPUs (Intel Xeon).", "r²SCAN single point with band energies (8 atoms, 36 k-points, bands at 103 k-points): 24 s on 16 vCPUs (Intel Xeon).", "r²SCAN single point with band energies (8 atoms, 36 k-points, bands at 20 k-points): 15 s on 4 vCPUs (Intel Xeon).", "r²SCAN+SOC single point with band energies (8 atoms, 36 k-points, with a search for the band edges over many further k-points): 54 s on 16 vCPUs (Intel Xeon).", "Together these used 24 vCPU-minutes."]}}